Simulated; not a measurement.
{"formula": "Cs2Cd2Te2Se", "space_group": "C2/m", "property": "relaxed structure and formation energy", "method": {"name": "r²SCAN+rVV10", "program": "dft"}, "notes": ["A learned potential took the relaxation's first steps, and DFT finished it. No distortion of lower symmetry was looked for, except any that an order of spins or orbitals brings, so the crystal may be unstable against one.", "The values with spin–orbit coupling rest on a further run, with no atom moved. All the others leave it out.", "The hull is built from a list of measured and predicted phases of these elements, in the same method. Most of those were relaxed by a learned potential and then loosely by DFT, which in a few left the potential's cell as it was.", "The formation energy is relative to bcc Cs, hcp Cd, trigonal Te and trigonal Se.", "Our list of phases has no other structure of this formula, so none was compared.", "The gap in r²SCAN+rVV10 is typically 20 to 30% too narrow, by our tests.", "With spin–orbit coupling a gap in r²SCAN+rVV10 is usually too narrow, so it needn't be nearer the real one than the gap without."], "structure": {"cell": {"a": 14.918, "b": 4.662, "c": 9.067, "beta": 121.89}, "sites": [["Cs", "4i", 0.4413, 0, 0.6735], ["Cd", "4i", 0.1927, 0, 0.0727], ["Te", "4i", 0.1877, 0, 0.7435], ["Se", "2a", 0, 0, 0]], "relaxed_in": "r²SCAN+rVV10", "before_relaxation": {"source": "a calculated one from the Alexandria database", "space_group": "C2/m", "cell": {"a": 15.384, "b": 4.739, "c": 9.286, "beta": 122.31}, "sites": [["Cs", "4i", 0.4402, 0, 0.678], ["Cd", "4i", 0.1908, 0, 0.0707], ["Te", "4i", 0.19, 0, 0.7497], ["Se", "2a", 0, 0, 0]]}}, "values": {"formation_energy_eV_per_atom": -0.984, "energy_above_hull_meV_per_atom": 25, "cohesive_energy_eV_per_atom": 2.69, "band_gap_eV": 1.81, "gap_is_direct": false, "least_direct_gap_eV": 1.84, "density_g_per_cm3": 5.12, "volume_Å3_per_atom": 38.24, "magnetic_order": "none", "formation_energy_with_spin_orbit_eV_per_atom": -0.98, "band_gap_with_spin_orbit_eV": 1.69, "least_direct_gap_with_spin_orbit_eV": 1.71, "dimensions_of_bonding": 3, "is_polar": false, "nearest_neighbours_Å": {"Cd–Se": 2.59, "Cd–Te": 2.87, "Cs–Se": 3.5}, "neighbours": {"Cs": "2 Se at 3.50 Å (84° apart) and 5 Te (2 at 3.97, 2 at 4.11 and 1 at 4.15 Å)", "Cd": "1 Se at 2.59 Å and 3 Te (2 at 2.87 and 1 at 2.95 Å) [CdSeTe₃ tetrahedron, angles 105 to 114°]", "Te": "3 Cd (2 at 2.87 and 1 at 2.95 Å) and 5 Cs (2 at 3.97, 2 at 4.11 and 1 at 4.15 Å)", "Se": "2 Cd at 2.59 Å (180° apart) and 4 Cs at 3.50 Å"}, "shortest_distances_of_other_pairs_Å": {"Cd–Cd": 3.53}, "lowest_mixture_of_other_formulas": [{"formula": "Cs2CdTe2", "space_group": "Ibam", "share_of_atoms": 0.357, "formation_energy_eV_per_atom": -1.092, "structure_is_from": "OQMD"}, {"formula": "Cs2Cd3Se4", "space_group": "Ibam", "share_of_atoms": 0.321, "formation_energy_eV_per_atom": -1.053, "structure_is_by_analogy": true}, {"formula": "Cs2Cd3Te4", "space_group": "Ibam", "share_of_atoms": 0.321, "formation_energy_eV_per_atom": -0.872, "structure_is_from": "the Materials Project"}], "energy_above_that_mixture_meV_per_atom": 25}, "notes_on_the_results": {"notes": ["Through its 3 Te and 1 Se, Cd shares edges with 2 Cd, and corners with 3 Cd (Cd–Te/Se–Cd 108 to 180°). That count leaves out Cs.", "No moments survive from a start with parallel spins.", "The band gap is indirect, from Γ to the zone-boundary point k = (1, 0, 0). The least direct gap lies at Γ. Here k is in the reciprocal axes of the conventional cell."], "on_the_method": {"known_error": "On compounds with a large volume per atom in our tests, it missed measured formation enthalpies by 0.06 eV per atom and volumes by 1.7% on average. Its competing phases and elements may have used any of our builds. Put on one zero, their energies agreed within 0.13 meV per atom in nine of ten, but about one magnetic run in fifty ended in another state."}}, "run_times": {"relaxation_and_ground_state": ["The learned potential PET-MAD, first guess at the structure, which DFT may not use (7 atoms): 8 s on 4 vCPUs (AMD EPYC).", "r²SCAN+rVV10 single point, 2 runs (7 atoms): 9 s (30 k-points) and 28 s (45 k-points, spin-polarised) on 4 vCPUs (Intel Xeon).", "r²SCAN+rVV10 relaxation (7 atoms, 45 k-points, 8 steps): 44 s on 4 vCPUs (Intel Xeon).", "r²SCAN+rVV10 relaxation (7 atoms, 144 k-points, 4 steps): 14 s on 16 vCPUs (Intel Xeon).", "r²SCAN+rVV10 single point with band energies (7 atoms, 45 k-points, bands at 85 k-points): 15 s on 16 vCPUs (Intel Xeon).", "r²SCAN+rVV10 single point with band energies (7 atoms, 45 k-points, bands at 22 k-points): 15 s on 4 vCPUs (Intel Xeon).", "r²SCAN+rVV10+SOC single point with band energies, 2 runs (7 atoms, 30 k-points): 10 s (bands at 12 k-points) and 32 s (with a search for the band edges over many further k-points) on 16 vCPUs (Intel Xeon).", "Together these used 26 vCPU-minutes."]}}